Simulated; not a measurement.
{"title": "Dissociative adsorption, on a free monolayer of MoS₂, with one top S in 16 missing: TiCl₄ dissociates at its bond to Cl", "sort": "dissociative adsorption", "process": "Steps of this sort occur in chemical vapour and atomic layer deposition. These molecules and this surface are one of many combinations that were calculated for comparison, and need not be a working process.", "equation": "TiCl₄ → TiCl₃* + Cl*", "notation": "A star marks what is bound to the surface.", "surface": "a free monolayer of MoS₂, with one top S in 16 missing", "molecules": ["TiCl₄, titanium tetrachloride"], "series": [{"series": "on several surfaces: TiCl₄ dissociates at its bond to Cl", "what_changes": "the surface", "here": "a free monolayer of MoS₂, with one top S in 16 missing"}, {"series": "on a free monolayer of MoS₂, with one top S in 16 missing: MCl₄ dissociates at its bond to Cl", "what_changes": "the central atom M", "here": "Ti"}], "method": {"slab": "The sheet has the bulk crystal's lattice, and one atom is held so that it can't drift. The cell has r²SCAN+rVV10's own lattice constants. For this record DFT relaxed all but the 1 held atoms of the slab's 47 (Mo₁₆S₃₁), in a periodic cell of 12.69 by 12.69 Å at 120° (1.40 nm²) that is 22.5 Å high.", "dft": "Plane-wave PAW DFT in our DFT code, with a cutoff of 510 eV (around which the plane waves fade out), a 2×2 mesh of k-points shifted from Γ by 0.5 and 0.5 of a step, Gaussian smearing of 0.01 eV and a dipole correction. Each gas is one molecule in a box, at the same cutoff. Structures were converged on r²SCAN+rVV10's own forces, to 0.03 eV/Å unless a doubt says otherwise, by our optimiser, in which a learned potential only chooses the next point. Each energy is then a single point with a search for lower electronic states, magnetic ones included. The values in HSE06-D3(BJ), rev-vdW-DF2 and RPBE are such single points on r²SCAN+rVV10's structures, and not those methods' own minima or saddles. RPBE has no dispersion term, so can put a state that dispersion binds, as it does a large adsorbed molecule, far too high.", "search": "Paths were searched with the potential PET-MAD (PET-MAD-S 1.6, learned from r²SCAN without spin), with D3(BJ) added. From 6 choices of reacting atoms it relaxed 190 poses with the bonds half made, tried to climb from 6 of them to saddles, and drove the bonds from 20 other starts, and found 22 paths, repeats included. The choices were of these sorts: with the molecule's Ti brought to an S atom bonded to three Mo, and its Cl to a Mo atom bonded to five S; with the molecule's Ti brought to an S atom bonded to three Mo, and its Cl to a Mo atom bonded to five S, across the bond between those. A second learned potential made 121 further searches for saddles and relaxed 200 poses of the adsorbed gas. The path that is given began as the second potential's proposal. 6 of the lowest paths were then tried in DFT. The record gives one that runs downhill from the gas if there is one, and otherwise the lowest, preferring those without side reactions. Each saddle has a negative curvature in DFT, and was followed down on both sides. A lower path, or another reaction altogether, may exist. Any barrier between the gas and the path's start wasn't searched for in DFT.", "zero_point_terms": "They are harmonic, from the vibrations of 12 atoms at and around the reacting bonds, with all the others held. Each is for r²SCAN+rVV10's own states, and needn't suit a method whose value is between others.", "warnings": "The optimiser's points go through the program's interface for dynamics, which can warn of a trajectory's energy whenever the search jumps to an unrelated structure. A real change of electronic state at a given structure shows against its single point, and is then listed as a doubt."}, "known_errors": ["This sort of step missed our check against measurements. Against 2 measured activation energies of water's and methanol's sticking on Si(001), with zero-point terms added, r²SCAN+rVV10 was off by 0.45 eV on average (123% of their mean size), and too low in each. On the same structures the error was 0.27 eV (74%) in HSE06-D3(BJ), 0.33 eV (92%) in rev-vdW-DF2, 0.15 eV (40%) in RPBE. An apparent activation energy of sticking is only a rough measure of the saddle's energy from the gas. No precursor was checked.", "In 97 random steps of this kind, searched with one potential, a second search with twice the tries found a path more than 0.1 eV lower, or one with no barrier, in 16, where barriers averaged 0.9 eV. Three slower ones hadn't ended, and neither search can find a mechanism that wasn't among its routes.", "On our structures, mostly of non-metals, VASP's single points repeated 133 of r²SCAN+rVV10's barriers to 0.008 eV on average (1% of their mean size), and 159 reaction energies to 0.012 eV (1%). A finer k-mesh moved such values by under 0.01 eV on average (under 1%), and by 0.17 eV at most.", "Energies are electronic ones, extrapolated to no smearing, with no zero-point, thermal or entropy terms and no spin–orbit coupling. They hold for this slab and coverage, and the slab's size wasn't varied for this case."], "doubts": ["Some of these results are doubtful; see the notes after them."], "reacting_bonds": {"site_and_mechanism": "with the molecule's Ti brought to an S atom bonded to three Mo, and its Cl to a Mo atom bonded to five S, across the bond between those", "bonds_to_form": ["Ti48–S33", "Cl49–Mo20"], "bonds_to_break": ["Ti48–Cl49"], "bonds_free_to_break_or_stay": ["S33–Mo20"]}, "outcome": "One saddle was found on the path.", "values": [{"quantity": "barrier", "definition": "The energy of the saddle less that of the path's start.", "eV": {"r²SCAN+rVV10": 0.85, "HSE06-D3(BJ)": 0.53, "rev-vdW-DF2": 0.89, "RPBE": 1.57}, "agreement": "The slab's 3 methods with dispersion span 0.36 eV, or 42% of r²SCAN+rVV10's value.", "zero_point_term_to_add_eV": {"r²SCAN+rVV10": 0.0}}, {"quantity": "saddle's energy from the gas", "definition": "The energy of the saddle less that of the reactants apart. It's negative where the saddle lies below the gas's level.", "eV": {"r²SCAN+rVV10": 0.37, "HSE06-D3(BJ)": -0.26, "rev-vdW-DF2": 0.45, "RPBE": 1.87}, "agreement": "The slab's 3 methods with dispersion disagree on the sign, and span 0.71 eV, or 192% of r²SCAN+rVV10's value. RPBE, without dispersion, has the same sign as r²SCAN+rVV10.", "zero_point_term_to_add_eV": {"r²SCAN+rVV10": 0.02}}, {"quantity": "reverse barrier", "definition": "The energy of the saddle less that of the path's end.", "eV": {"r²SCAN+rVV10": 0.16, "HSE06-D3(BJ)": 0.47, "rev-vdW-DF2": 0.01, "RPBE": 0.01}, "agreement": "The slab's 3 methods with dispersion span 0.46 eV, or 288% of r²SCAN+rVV10's value.", "zero_point_term_to_add_eV": {"r²SCAN+rVV10": 0.01}}, {"quantity": "largest rise", "definition": "Each method's own largest rise from one state to a later one, between the reactants and the products, among the states that it calculated. In r²SCAN+rVV10 it's from the path's start to the saddle.", "eV": {"r²SCAN+rVV10": 0.85, "HSE06-D3(BJ)": 0.53, "rev-vdW-DF2": 0.89, "RPBE": 1.87}, "agreement": "The slab's 3 methods with dispersion span 0.36 eV, or 42% of r²SCAN+rVV10's value.", "zero_point_term_to_add_eV": {"r²SCAN+rVV10": 0.0}}, {"quantity": "adsorption energy", "definition": "The energy of the path's start less that of the reactants apart. It's negative where the gas binds, before it reacts. Only places near the reacting sites were searched.", "eV": {"r²SCAN+rVV10": -0.48, "HSE06-D3(BJ)": -0.79, "rev-vdW-DF2": -0.45, "RPBE": 0.3}, "agreement": "The slab's 3 methods with dispersion agree on the sign, and span 0.34 eV, or 71% of r²SCAN+rVV10's value. RPBE, without dispersion, has the opposite sign to r²SCAN+rVV10.", "zero_point_term_to_add_eV": {"r²SCAN+rVV10": 0.01}}, {"quantity": "reaction energy", "definition": "The energy of the path's end less that of the reactants apart. It's negative where the step releases energy. The product is the minimum in which this path ends, and may not be the lowest.", "eV": {"r²SCAN+rVV10": 0.21, "HSE06-D3(BJ)": -0.73, "rev-vdW-DF2": 0.43, "RPBE": 1.86}, "agreement": "The slab's 3 methods with dispersion disagree on the sign, and span 1.16 eV, or 552% of r²SCAN+rVV10's value. RPBE, without dispersion, has the same sign as r²SCAN+rVV10.", "zero_point_term_to_add_eV": {"r²SCAN+rVV10": 0.01}}, {"quantity": "reaction energy to the lowest product found", "definition": "The same equation's energy, to the lowest product of a separate search over sites and conformers, which a learned potential proposed and DFT relaxed. No path to that product was calculated. This case's series take this value. Its route or site, before it relaxed: with the molecule's Ti brought to an S atom bonded to three Mo, and its Cl to a Mo atom bonded to five S. In it Mo20 is bonded to S16, S4, S1, S36, S33 and Cl50; S37 is bonded to Mo21, Mo24, Mo25 and Ti48; Ti48 is bonded to Cl52, Cl51, Cl49, S33, S36 and S37; Cl50 is bonded to Mo31, Mo32 and Mo20. Its total moment in r²SCAN+rVV10 is 0.0 μB, unlike that of the path's end. It's the lower of the two in r²SCAN+rVV10, but in RPBE the product of the plain reaction energy lies lower.", "eV": {"r²SCAN+rVV10": 0.11, "HSE06-D3(BJ)": -0.81, "rev-vdW-DF2": 0.35, "RPBE": 1.89}, "agreement": "The slab's 3 methods with dispersion disagree on the sign, and span 1.16 eV, or 1055% of r²SCAN+rVV10's value. RPBE, without dispersion, has the same sign as r²SCAN+rVV10."}], "rate_constants": {"about": "log₁₀ of rates in s⁻¹ over one saddle at one site, by harmonic transition-state theory. Each takes its method's energies, and r²SCAN+rVV10's quantum vibrations of the atoms that the zero-point terms cover, with those under 50 cm⁻¹ raised to that. The spread is that of the methods with dispersion. It isn't the whole error, since tunnelling, other paths, anharmonic motion and the other atoms' entropy are left out. None is given where a barrier is too low for the theory, or from a molecule that the method binds by under 3kT. They haven't been checked against measurements, and aren't rates of growth or etching.", "tables": [{"of": "From the gas over the saddle. It's for a free site and an ideal gas at 1 Torr, and holds while adsorbed molecules mostly desorb again. None is given where they would mostly fill the site.", "rates": [{"celsius": 100, "log10_per_second": {"r²SCAN+rVV10": -5.4, "HSE06-D3(BJ)": 3.1, "rev-vdW-DF2": -6.4, "RPBE": -25.6}, "spread_in_decades": 9.5}, {"celsius": 200, "log10_per_second": {"r²SCAN+rVV10": -4.1, "HSE06-D3(BJ)": 2.6, "rev-vdW-DF2": -4.9, "RPBE": -20.1}, "spread_in_decades": 7.5}, {"celsius": 300, "log10_per_second": {"r²SCAN+rVV10": -3.3, "HSE06-D3(BJ)": 2.3, "rev-vdW-DF2": -3.9, "RPBE": -16.4}, "spread_in_decades": 6.2}, {"celsius": 400, "log10_per_second": {"r²SCAN+rVV10": -2.6, "HSE06-D3(BJ)": 2.1, "rev-vdW-DF2": -3.2, "RPBE": -13.9}, "spread_in_decades": 5.3}]}, {"of": "From the path's start over the saddle. The molecule can desorb instead, so this doesn't rank gases by how readily they react.", "rates": [{"celsius": 100, "log10_per_second": {"r²SCAN+rVV10": -0.1, "HSE06-D3(BJ)": 4.2, "rev-vdW-DF2": -0.6, "RPBE": null}, "spread_in_decades": 4.8}, {"celsius": 200, "log10_per_second": {"r²SCAN+rVV10": 2.4, "HSE06-D3(BJ)": 5.7, "rev-vdW-DF2": 1.9, "RPBE": null}, "spread_in_decades": 3.8}, {"celsius": 300, "log10_per_second": {"r²SCAN+rVV10": 3.9, "HSE06-D3(BJ)": 6.7, "rev-vdW-DF2": 3.6, "RPBE": null}, "spread_in_decades": 3.1}, {"celsius": 400, "log10_per_second": {"r²SCAN+rVV10": 5.0, "HSE06-D3(BJ)": 7.4, "rev-vdW-DF2": 4.7, "RPBE": null}, "spread_in_decades": 2.7}]}, {"of": "Backwards from the path's end over the saddle.", "rates": [{"celsius": 100, "log10_per_second": {"r²SCAN+rVV10": 9.6, "HSE06-D3(BJ)": 5.4, "rev-vdW-DF2": null, "RPBE": null}}, {"celsius": 200, "log10_per_second": {"r²SCAN+rVV10": 10.1, "HSE06-D3(BJ)": 6.8, "rev-vdW-DF2": null, "RPBE": null}}, {"celsius": 300, "log10_per_second": {"r²SCAN+rVV10": 10.4, "HSE06-D3(BJ)": 7.7, "rev-vdW-DF2": null, "RPBE": null}}, {"celsius": 400, "log10_per_second": {"r²SCAN+rVV10": 10.6, "HSE06-D3(BJ)": 8.3, "rev-vdW-DF2": null, "RPBE": null}}]}]}, "notes": ["Ti48–Cl49 parted between intermediate 1 and the path's end, along a rough scan that rose by 0.04 eV at most and stayed below the highest saddle.", "Where two minima follow each other on the path, the saddle between them wasn't located. They can differ in conformation or in bonding.", "The first search's path had its top at +0.37 eV from the reactants apart in r²SCAN+rVV10, and a saddle at which none of the step's bonds was clearly changing. So the search was repeated from another seed. That gave no path, so this record gives the first.", "In rev-vdW-DF2 the atoms' moments differ much from r²SCAN+rVV10's in the saddle."], "states": {"about": "All of these are r²SCAN+rVV10's, unless a key names another method. An atom's number is its place in the cell, and a bonded neighbour is any atom within about 1.3 times the sum of the covalent radii, which at a saddle can be a mere contact. Energies count from the surface before the step, with any arriving gas far away. An imaginary wavenumber is from DFT's curvature along a direction that the optimiser's model gave, so its size is a lower limit. Atoms' moments are Hirshfeld's. A slab's gap and edges are those of the whole thin slab at its k-points, surface states and underside included, so they aren't the material's own. Those points omit Γ, so they can overstate even the slab's gap, and serve only to compare states. Where a molecule has no bound empty level, its LUMO is a state of its box. The dipole is the whole cell's, and is positive where its positive end is on top.", "in_order": [{"state": "the surface before the step", "is": "a minimum", "lengths_Å": {"S33–Mo20": 2.39}, "bonded_neighbours_Å": {"Mo20": "S16 2.37, S1 2.39, S4 2.39, S33 2.39, S36 2.39", "S33": "Mo17 2.39, Mo20 2.39, Mo21 2.43"}, "bader_charges_e": {"Mo20": 1.16, "S33": -0.68}, "gap_eV": {"r²SCAN+rVV10": 1.22, "HSE06-D3(BJ)": 1.68}, "band_edges_from_the_vacuum_eV": {"r²SCAN+rVV10": {"highest_filled": -6.06, "lowest_empty": -4.84}, "HSE06-D3(BJ)": {"highest_filled": -6.29, "lowest_empty": -4.61}}, "dipole_e_Å": 0.0}, {"state": "the arriving gas", "is": "a molecule of TiCl₄", "lengths_Å": {"Ti48–Cl49": 2.17}, "bonded_neighbours_Å": {"Ti48": "Cl52 2.17, Cl50 2.17, Cl51 2.17, Cl49 2.17", "Cl49": "Ti48 2.17"}, "bader_charges_e": {"Ti48": 2.03, "Cl49": -0.51}, "homo_lumo_gap_eV": {"r²SCAN+rVV10": 4.07, "HSE06-D3(BJ)": 5.11}}, {"state": "the path's start", "is": "a minimum", "energy_eV": -0.48, "lengths_Å": {"Ti48–S33": 3.8, "Cl49–Mo20": 4.28, "Ti48–Cl49": 2.18, "S33–Mo20": 2.39}, "bonded_neighbours_Å": {"Mo20": "S16 2.37, S4 2.39, S1 2.39, S33 2.39, S36 2.39", "S33": "Mo17 2.39, Mo20 2.39, Mo21 2.43", "Ti48": "Cl52 2.17, Cl50 2.18, Cl51 2.18, Cl49 2.18", "Cl49": "Ti48 2.18"}, "bader_charges_e": {"Mo20": 1.17, "S33": -0.7, "Ti48": 2.03, "Cl49": -0.52, "sum over the atoms from the gas": -0.02}, "gap_eV": {"r²SCAN+rVV10": 1.21, "HSE06-D3(BJ)": 1.67}, "dipole_e_Å": 0.01}, {"state": "the saddle", "is": "a saddle", "energy_eV": 0.37, "lengths_Å": {"Ti48–S33": 2.7, "Cl49–Mo20": 2.62, "Ti48–Cl49": 2.43, "S33–Mo20": 2.4}, "angles_deg": {"Cl49–Ti48–S33": 70, "Mo20–S33–Ti48": 103, "Ti48–Cl49–Mo20": 104, "S33–Mo20–Cl49": 72}, "imaginary_wavenumber_per_cm": 16, "bonded_neighbours_Å": {"Mo20": "S36 2.40, S33 2.40, S1 2.41, S4 2.41, S16 2.41, Cl49 2.62", "S33": "Mo20 2.40, Mo21 2.40, Mo17 2.41, Ti48 2.70", "Ti48": "Cl50 2.18, Cl51 2.18, Cl52 2.19, Cl49 2.43, S33 2.70", "Cl49": "Ti48 2.43, Mo20 2.62"}, "bader_charges_e": {"Mo20": 1.25, "S33": -0.8, "Ti48": 1.98, "Cl49": -0.6, "sum over the atoms from the gas": -0.11}, "moments_muB": {"cell": 0.0, "Mo31": -0.55, "Mo32": 0.5}, "gap_eV": {"r²SCAN+rVV10": 0.61, "HSE06-D3(BJ)": 1.22}, "dipole_e_Å": -0.05}, {"state": "intermediate 1", "is": "a minimum", "energy_eV": 0.27, "lengths_Å": {"Ti48–S33": 2.72, "Cl49–Mo20": 2.5, "Ti48–Cl49": 2.87, "S33–Mo20": 2.4}, "other_bonds_since_the_reactants": "Mo31–Cl49 and Mo32–Cl49 formed"}, {"state": "the path's end", "is": "a minimum", "energy_eV": 0.21, "lengths_Å": {"Ti48–S33": 2.47, "Cl49–Mo20": 2.49, "Ti48–Cl49": 4.0, "S33–Mo20": 2.44}, "bonded_neighbours_Å": {"Mo20": "S1 2.39, S36 2.39, S16 2.40, S4 2.40, S33 2.44, Cl49 2.49", "S33": "Mo21 2.42, Mo17 2.43, Mo20 2.44, Ti48 2.47", "Ti48": "Cl50 2.19, Cl51 2.21, Cl52 2.23, S33 2.47", "Cl49": "Mo32 2.49, Mo20 2.49, Mo31 2.77"}, "bader_charges_e": {"Mo20": 1.29, "S33": -0.87, "Ti48": 1.84, "Cl49": -0.54, "sum over the atoms from the gas": -0.42}, "moments_muB": {"cell": 2.0, "Ti48": 0.68, "Mo31": 0.62, "Mo20": 0.25}, "gap_eV": {"r²SCAN+rVV10": 0.48, "HSE06-D3(BJ)": 1.1}, "dipole_e_Å": -0.38, "other_bonds_since_the_reactants": "Mo31–Cl49 and Mo32–Cl49 formed"}]}, "structures": {"about": "Positions in Å of the reacting groups and the atoms that hold them, with the vacuum along +z. The slab is periodic in its plane, so two bonded atoms may be printed a cell apart. The minima and saddles are r²SCAN+rVV10's.", "the path's start": "S1 -4.76 11.91 6.05; S4 -3.19 9.20 6.05; S16 -6.36 9.17 6.00; Mo17 -6.36 12.81 7.61; Mo20 -4.82 10.06 7.57; Mo21 -3.19 12.83 7.65; Mo31 -6.36 7.40 7.57; Mo32 -7.90 10.06 7.57; S33 -4.82 11.85 9.16; S36 -3.28 9.17 9.16; Ti48 -5.41 10.88 12.78; Cl49 -6.28 9.32 11.52; Cl50 -6.40 12.78 12.43; Cl51 -3.27 11.05 12.40; Cl52 -5.70 10.32 14.85", "the saddle": "S1 -4.76 11.91 6.05; S4 -3.22 9.25 6.02; S16 -6.33 9.23 6.01; Mo17 -6.37 12.86 7.55; Mo20 -4.79 10.10 7.64; Mo21 -3.15 12.88 7.57; Mo31 -6.38 7.35 7.43; Mo32 -7.98 10.11 7.45; S33 -4.76 12.00 9.12; S36 -3.12 9.19 9.11; Ti48 -5.13 10.86 11.54; Cl49 -6.09 9.44 9.82; Cl50 -6.43 12.50 12.14; Cl51 -3.07 11.40 12.03; Cl52 -5.56 9.28 12.99", "the path's end": "S1 -4.76 11.91 6.05; S4 -3.20 9.20 6.01; S16 -6.34 9.18 6.06; Mo17 -6.36 12.85 7.58; Mo20 -4.76 10.09 7.61; Mo21 -3.16 12.86 7.57; Mo31 -6.35 7.27 7.46; Mo32 -7.95 10.11 7.59; S33 -4.75 11.97 9.17; S36 -3.15 9.15 9.11; Ti48 -4.73 12.14 11.63; Cl49 -6.37 9.31 9.34; Cl50 -6.65 13.01 12.25; Cl51 -2.93 13.23 12.29; Cl52 -4.49 10.00 12.20"}, "notes_on_the_results": {"doubts": ["The total spin changes between intermediate 1 and the path's end. The crossing between the spin states wasn't calculated, and may lie higher or slow the step.", "At the saddle none of the step's own bonds is clearly forming or breaking: each is either well beyond a bond's length or little changed by the unstable mode, in which Cl52 moves most. So it's either a very loose saddle or that of another motion on the way, such as a group's turning. Values that rest on it are this path's, and a better path may lie lower.", "The program warned of the electronic state or energy of the path's end (changed order)."]}, "run_times": ["search for the step's paths with the learned potential PET-MAD and D3(BJ), 2 runs (52 atoms): 1,048 to 1,079 s each on 16 vCPUs (AMD EPYC).", "first guesses at the step's saddles with the learned potential PET-MAD and D3(BJ), 2 runs (52 atoms): 122 to 190 s each on 16 vCPUs (AMD EPYC).", "searches for saddles and their ends with a learned potential, and not DFT, 6 runs (52 atoms): 2 to 109 s each on one shared H100.", "turning groups about their bonds, with no energies, 2 runs: 1 to 2 s each on 4 vCPUs (AMD EPYC, Intel Xeon).", "relaxations with a learned potential, and not DFT, 3 runs (52 atoms): 8 to 52 s each on one shared H100.", "checks of the proposed structures with the learned potential PET-MAD and D3(BJ), 3 runs (52 atoms): 14 to 65 s each on 8 vCPUs (AMD EPYC, Intel Xeon).", "r²SCAN+rVV10 relaxation in our DFT code, with the learned potential PET-MAD choosing the steps, 13 runs (47 to 52 atoms): 48 to 543 s each on 16 vCPUs (AMD EPYC, Intel Xeon).", "r²SCAN+rVV10 single point in our DFT code, with a search for lower electronic states, 21 runs (47 to 52 atoms): 147 to 2,228 s each on 16 vCPUs (AMD EPYC, AMD EPYC 9755, Intel Xeon, Intel Xeon 6975P-C, Intel Xeon Platinum 8124M, Intel Xeon Platinum 8488C).", "r²SCAN+rVV10 relaxation of a molecule in our DFT code, with the learned potential PET-MAD choosing the steps (5 atoms): 15 s on 8 vCPUs (AMD EPYC).", "r²SCAN+rVV10 single point of a molecule in our DFT code, with a search for lower electronic states (5 atoms): 28 s on 8 vCPUs (AMD EPYC).", "r²SCAN+rVV10 search for saddles and their ends in our DFT code, with the learned potential PET-MAD choosing the steps, 3 runs (52 atoms): 7,130 to 21,556 s each on 16 vCPUs (AMD EPYC, Intel Xeon).", "search for the lowest product with the learned potential PET-MAD and D3(BJ) (52 atoms): 112 s on 16 vCPUs (AMD EPYC).", "rev-vdW-DF2 single point in our DFT code, with a search for lower electronic states, 4 runs (47 to 52 atoms): 62 to 203 s each on 16 vCPUs (AMD EPYC, AMD EPYC 9755, Intel Xeon).", "RPBE single point in our DFT code, with a search for lower electronic states, 4 runs (47 to 52 atoms): 129 to 216 s each on 16 vCPUs (AMD EPYC, AMD EPYC 9755, Intel Xeon, Intel Xeon Platinum 8375C).", "HSE06-D3(BJ) single point in our DFT code, with a search for lower electronic states, 4 runs (47 to 52 atoms): 25 to 28 s each on one H100.", "rev-vdW-DF2 single point of a molecule in our DFT code, with a search for lower electronic states (5 atoms): 15 s on 8 vCPUs (AMD EPYC).", "RPBE single point of a molecule in our DFT code, with a search for lower electronic states (5 atoms): 8 s on 8 vCPUs (AMD EPYC).", "HSE06-D3(BJ) single point of a molecule in our DFT code, with a search for lower electronic states (5 atoms): 17 s on 8 vCPUs (AMD EPYC).", "rev-vdW-DF2 single points on 3 structures in our DFT code, with a search for lower electronic states (52 atoms): 896 s on 16 vCPUs (Intel Xeon).", "RPBE single points on 3 structures in our DFT code, with a search for lower electronic states (52 atoms): 904 s on 16 vCPUs (Intel Xeon).", "HSE06-D3(BJ) single points on 3 structures in our DFT code, with a search for lower electronic states (52 atoms): 73 s on one H100.", "r²SCAN+rVV10 force constants by finite differences in our DFT code, 7 runs (47 to 52 atoms): 466 to 3,881 s each on 16 vCPUs (AMD EPYC, AMD EPYC 9755, Intel Xeon, Intel Xeon 6975P-C).", "r²SCAN+rVV10 force constants by finite differences in our DFT code (5 atoms): 82 s on 8 vCPUs (AMD EPYC).", "ωB97M-V single point in our DFT code, with a search for lower electronic states (52 atoms): 197 s on one H100."]}